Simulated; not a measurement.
{"formula": "CeHBr2", "space_group": "R3m", "property": "effective masses", "method": {"name": "r²SCAN+rVV10 without spin–orbit coupling or phonons, as the bare bands' conductivity masses, averaged over each edge's carriers at 300 K", "program": "The DFT code and BoltzTraP2 26.3.1"}, "notes": ["A carrier's mass is the harmonic mean over directions.", "The distance to the next band is the least at one k-point, among the states within 0.1 eV of the edge.", "The masses are averaged over magnetic domains.", "The moments are held in their order, which a real crystal may have lost at 300 K. Another order, even of nearly the same energy, can halve or double a heavy mass.", "Values are capped at 50 mₑ. A heavier mass is only rough, and the interpolation's noise can make it far too light.", "The magnetic cell is 4 times as large as the crystal's primitive cell. That folds the bands, so the next band can be the same one, brought from another wavevector.", "The remaining notes are on the crystal's structure and ground state.", "r²SCAN leaves the 4f electron of trivalent Ce at the Fermi level, which can make an insulator a metal. A partly filled 4f shell has several states in r²SCAN, and a calculation can end in one that is up to 0.1 eV per atom above the lowest.", "r²SCAN+rVV10 can choose the wrong magnetic order, or give one to a crystal that really has none."], "caution": "Some of these results are doubtful; see the notes after them.", "structure": {"cell": {"a": 4.033, "c": 20.999}, "sites": [["Ce", "3a", 0, 0, 0], ["H", "3a", 0, 0, 0.3333], ["Br", "3a", 0, 0, 0.5741], ["Br", "3a", 0, 0, 0.7592]], "relaxed_in": "r²SCAN+rVV10", "starting_structure": "a calculated one from the Open Quantum Materials Database"}, "values": {"electron_mass_mₑ": "over 50", "electron_masses_by_direction_mₑ": {"in the ab plane": "over 50", "along c": "over 50"}, "electron_density_of_states_mass_mₑ": 39, "effective_density_of_conduction_states_at_300_K_per_cm3": 6.1e+21, "distance_to_the_next_conduction_band_of_its_spin_eV": 0.0, "hole_mass_mₑ": "over 50", "hole_masses_by_direction_mₑ": {"in the ab plane": 34, "along c": "over 50"}, "hole_density_of_states_mass_mₑ": 21, "effective_density_of_valence_states_at_300_K_per_cm3": 2.4e+21, "distance_to_the_next_valence_band_of_its_spin_eV": 0.0}, "ground_state": {"method": "r²SCAN+rVV10", "program": "dft", "energy_above_hull_meV_per_atom": 0, "magnetic_order": "antiferromagnetic", "kind_of_order_is_decided_in_this_method": false}, "notes_on_the_results": {"notes": ["Electrons: 140 mₑ in the ab plane and 760 along c, with a harmonic mean of 190. Their density-of-states mass, with all bands and valleys, is 39.1 mₑ. At the edge's own wavevector, the next band of its spin lies 0.01 eV higher. Among the states within 0.1 eV of the edge, that vertical distance falls to zero.", "Holes: 34.1 mₑ in the ab plane and 1700 along c, with a harmonic mean of 51. Their density-of-states mass, with all bands and valleys, is 20.8 mₑ. At the edge's own wavevector, the next band of its spin lies 0.08 eV lower. Among the states within 0.1 eV of the edge, that vertical distance falls to zero.", "The gap of these bands, 0.92 eV, is well under HSE06's, 4.17, so their edges may be other states than the real ones, or have other shapes.", "The conduction band may be cerium's 4f, which r²SCAN misplaces.", "A check of the slopes at some points suggests that the interpolation makes the holes about 7% too light.", "The remaining notes are on the crystal's structure and ground state.", "The magnetic order is undecided, since the states that were compared may fill their orbitals differently.", "Beside the open 4f shell of trivalent Ce, the gap in r²SCAN+rVV10 usually opens at the 4f levels, and one of this size was typically a third of HSE06's in our tests."], "on_the_method": {"known_error": "We have no test on magnets or on bands as narrow as its electrons' and holes', whose masses depend strongly on the functional, and whose real carriers often hop as small polarons."}}, "run_times": {"this_property": ["r²SCAN+rVV10 single point with band energies, 5 runs (16 atoms, 128 k-points, spin-polarised): from 4.4 min (bands at 1 k-point) to 5.2 min (bands at 320 k-points) on 16 vCPUs (AMD EPYC), summing to 25 min.", "BoltzTraP2, band interpolation and Boltzmann transport (16 atoms, 16 bands, 98 irreducible k-points): 4 s on 4 vCPUs (Intel Xeon).", "Together these used 6.7 vCPU-hours."]}}